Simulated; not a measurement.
{"formula": "ScVPt6", "space_group": "P4/mmm", "property": "magnetocrystalline anisotropy and orbital moments", "method": {"name": "r²SCAN with spin–orbit coupling, in the projected form, by second variation, summed by tetrahedra", "program": "dft", "known_error": "On 20 ferromagnetic metals in our tests, given their measured structures and orders, it had the measured easy direction for 16 and the anisotropy constant within a factor of two for 10, but another order can reverse its sign. r²SCAN has no unique form for spins that can tilt. On 60 random magnets with small cells, in the DFT code but with smearing, older PAW data and coarser k-meshes, the spin–orbit part in its multicollinear form, which we trust less, differed from the projected form's by a median of 21%, and had the other sign for 6. In the projected form, second variation came within 10% of self-consistent runs for 56 of the 58 of those that had both."}, "notes": ["With so heavy an element, second variation can be a third off a self-consistent result.", "The anisotropy is for 0 K, and includes the dipolar energy. We haven't tested the orbital moments against measurements.", "An element's sites are numbered as they come in the structure.", "The remaining notes are on the crystal's structure and ground state.", "r²SCAN can give a metal moments that are too large, or that the real one lacks, and can choose the wrong order."], "structure": {"cell": {"a": 3.929, "c": 7.912}, "sites": [["Sc", "1a", 0, 0, 0], ["V", "1b", 0, 0, 0.5], ["Pt", "1c", 0.5, 0.5, 0], ["Pt", "1d", 0.5, 0.5, 0.5], ["Pt", "4i", 0, 0.5, 0.2577]], "relaxed_in": "r²SCAN", "starting_structure": "a calculated one from the Alexandria database"}, "values": {"anisotropy_constant_MJ_per_m3": 1.63, "anisotropy_energy_meV_per_magnetic_atom": 1.2, "easy_axis": "c", "direction_is_clear_of_the_k_point_error": true, "orbital_moments_μB": {"spins along c": {"V": 0.044, "Pt2": 0.06, "Pt3": 0.019}, "spins along a": {"V": 0.026, "Pt2": 0.049, "Pt3": 0.013}}}, "ground_state": {"method": "r²SCAN", "program": "dft", "energy_above_hull_meV_per_atom": 2, "magnetic_order": "antiferromagnetic"}, "notes_on_the_results": {"notes": ["In the calculated order, spins are parallel out to 7.86 Å, and opposed in all of the V–V pairs at 7.91 Å and in none at 8.79 Å. The real crystal's pattern can be another.", "Spin–orbit coupling is added to the collinear state by second variation. In r²SCAN the spin moments within atomic spheres are V ±1.45, Pt2 ±0.07 μB.", "The easy axis is c. Spins at right angles to it, along a, cost 1.25 meV per magnetic atom more, so K = 1.63 MJ/m³, to within about 0.04 from the k-points and how they are summed.", "In meV per magnetic atom, the energy along a less that along c is made of +1.28 from spin–orbit coupling in second variation with smearing, −0.02 from removing the smearing and −0.01 from the dipolar fields between the atoms (without a sample's shape). Half the change in each element's spin–orbit energy is Sc +0.00, V −0.11, Pt +1.29. That splits what two elements cause together equally between them, and would add up to the first part if second order were exact.", "Orbital moments are means over a site's atoms, projected on orthogonalised (Löwdin) atomic orbitals, in second variation, and positive where parallel to the atom's spin.", "The dipolar part is summed over the spin density of the run without spin–orbit coupling. It leaves out each atom's field on itself, taking an atom to be all the points that lie nearest to it.", "In its projected form, r²SCAN sees the spin density only along the direction that is being tested, so a tilt of the spins away from that direction has no exchange field.", "The finest k-mesh has 1,600 points. The directions' energies are summed on it by tetrahedra, which have no smearing but converge more slowly with the k-mesh. The density, the spin and orbital moments and the elements' shares have a Gaussian smearing of 0.1 eV. The PAW data and the cutoff, of 627 eV, are the defaults of the DFT code."]}, "run_times": {"this_property": ["r²SCAN single point (16 atoms, 200 k-points, spin-polarised): 46 s on 8 vCPUs (Intel Xeon).", "NumPy and SciPy, dipolar sum over the spin density: 10 s on 8 vCPUs (Intel Xeon).", "r²SCAN single point with force-theorem magnetic anisotropy, continued from the converged state (16 atoms, 200 k-points, 1,600-point k-mesh for the non-self-consistent bands, spin-polarised): 6.5 min on 8 vCPUs (Intel Xeon).", "Together these used 59 vCPU-minutes."]}}